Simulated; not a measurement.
{"formula": "RbVBP2O8(OH)", "space_group": "P2_1/c", "property": "effective masses", "method": {"name": "r²SCAN+U without spin–orbit coupling or phonons, as the bare bands' conductivity masses, averaged over each edge's carriers at 300 K", "program": "The DFT code and BoltzTraP2 26.3.1"}, "notes": ["A carrier's mass is the harmonic mean over directions.", "The distance to the next band is the least at one k-point, among the states within 0.1 eV of the edge.", "A density-of-states mass is that of one band with both spins which would hold as many carriers.", "The moments are held in their order, which a real crystal may have lost at 300 K. Another order, even of nearly the same energy, can halve or double a heavy mass.", "Values are capped at 50 mₑ. A heavier mass is only rough, and the interpolation's noise can make it far too light.", "These masses can depend strongly on the U, and with the same U two codes differed by a quarter in one of our tests. Real carriers in such a crystal may hop as small polarons, which are left out.", "The remaining notes are on the crystal's structure and ground state.", "In our tests on oxides, the gap in r²SCAN with a U missed measured ones by 0.5 eV on average, and was about as often too wide as too narrow.", "r²SCAN+U can choose the wrong magnetic order, or give one to a crystal that really has none."], "caution": "Some of these results are doubtful; see the notes after them.", "values": {"electron_mass_mₑ": 19, "electron_masses_by_direction_mₑ": {"along c": 8.3, "along b": 33, "normal to the bc plane": "over 50"}, "electron_density_of_states_mass_mₑ": 7.8, "effective_density_of_conduction_states_at_300_K_per_cm3": 5.5e+20, "conduction_bottom_at": "Γ", "distance_to_the_next_conduction_band_of_its_spin_eV": 0.0, "distance_to_the_conduction_bottom_of_the_other_spin_eV": 1.29, "hole_mass_mₑ": 19, "hole_masses_by_direction_mₑ": {"along b": 10, "along c": 18, "normal to the bc plane": "over 50"}, "hole_density_of_states_mass_mₑ": 7.1, "effective_density_of_valence_states_at_300_K_per_cm3": 4.7e+20, "valence_top_at": "Γ", "distance_to_the_next_valence_band_of_its_spin_eV": 0.0, "distance_to_the_valence_top_of_the_other_spin_eV": 1.9}, "structure": {"cell": {"a": 9.43, "b": 8.344, "c": 9.708, "beta": 101.94}, "sites": [["Rb", "4e", 0.1886, 0.0999, 0.0644], ["V", "4e", 0.2096, 0.6511, 0.9382], ["H", "4e", 0.4016, 0.0807, 0.5082], ["B", "4e", 0.3341, 0.061, 0.6965], ["P", "4e", 0.0747, 0.5615, 0.2101], ["P", "4e", 0.4211, 0.7414, 0.721], ["O", "4e", 0.0741, 0.5148, 0.808], ["O", "4e", 0.0894, 0.6643, 0.0829], ["O", "4e", 0.1035, 0.6533, 0.3485], ["O", "4e", 0.1896, 0.0789, 0.7257], ["O", "4e", 0.315, 0.0527, 0.5409], ["O", "4e", 0.3513, 0.6314, 0.8128], ["O", "4e", 0.3595, 0.7162, 0.5653], ["O", "4e", 0.4128, 0.2071, 0.7488], ["O", "4e", 0.4112, 0.5806, 0.2649]], "relaxed_in": "r²SCAN+U (U = 1 eV on V)", "starting_structure": "a measured one from the Crystallography Open Database"}, "ground_state": {"method": "r²SCAN+U", "program": "dft", "energy_above_hull_meV_per_atom": 0, "magnetic_order": "ferromagnetic", "kind_of_order_is_decided_in_this_method": false}, "notes_on_the_results": {"notes": ["Electrons, whose edge lies at Γ: 8.33 mₑ along c, 33.0 along b and 100 normal to the bc plane, with a harmonic mean of 18.7. Their density-of-states mass, that of one band with both spins which would hold as many carriers as all their valleys do, is 7.81 mₑ. At the edge's own wavevector, the next band of its spin lies 0.08 eV higher. Among the states within 0.1 eV of the edge, that vertical distance falls to zero. The other spin's edge lies about 1.29 eV higher.", "Holes, whose edge lies at Γ: 10.0 mₑ along b, 17.5 along c and over 580 normal to the bc plane, with a harmonic mean of 18.9. Their density-of-states mass, that of one band with both spins which would hold as many carriers as all their valleys do, is 7.07 mₑ. At the edge's own wavevector, the next band of its spin lies 0.10 eV lower. Among the states within 0.1 eV of the edge, that vertical distance falls to zero. The other spin's edge lies about 1.90 eV lower.", "The gap of these bands, 1.58 eV, is well under HSE06's, 3.28, but HSE06 can overstate the gaps of such compounds, so either may be the nearer.", "The remaining notes are on the crystal's structure and ground state.", "The magnetic order is undecided, since the lowest states are too close to rank with confidence."], "on_the_method": {"known_error": "We have no test on magnets or on bands as narrow as its electrons' and holes', whose masses depend strongly on the functional and the U, and whose real carriers often hop as small polarons."}}, "run_times": {"this_property": ["r²SCAN+U single point with band energies, 6 runs (60 atoms, 60 k-points, spin-polarised): from 49 s (bands at 5 k-points) to 4.5 min (bands at 320 k-points) on 16 vCPUs (AMD EPYC), summing to 15 min.", "BoltzTraP2, band interpolation and Boltzmann transport (60 atoms, 12 bands, 139 irreducible k-points): 4 s on 4 vCPUs (Intel Xeon).", "Together these used 4.0 vCPU-hours."]}}